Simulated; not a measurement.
{"step": "cyclo[C(CH2CH3)CH(O)CHCHCH]* → (EtCp)* + O*", "abbreviations": {"EtCp": "ethylcyclopentadienyl, C7H9"}, "face": "Rh(100)", "about": "Part of a network of reactions for the thermal atomic layer deposition of Rh on itself. The slab was cut from the crystal at rev-vdW-DF2's lattice (a = 3.811 Å), and is 7.6 Å thick, with its lowest 60% of atoms held. In rev-vdW-DF2 its surface energy is 14% above that of the lowest face that was tried, (111). In rev-vdW-DF2's tests of this slab with Cl, CO and an adatom, a finer k-mesh than the energies' moved an energy of adsorption by up to 0.01 eV (0.6%), a wider cell (where the site was the same) by 0.007 eV (0.4%), and more held layers by 0.02 eV (1.1%), where the percentages are of those energies' mean size.", "method": "Plane-wave PAW DFT in our DFT code. rev-vdW-DF2 made the structures and vibrations, from starts that learned potentials proposed, and r²SCAN+rVV10, optB88-vdW and RPBE are single points on those structures. optB88-vdW is close kin to rev-vdW-DF2, so their agreement shows little, and RPBE has no dispersion, so it binds large fragments too weakly. A star marks what is adsorbed. Each fragment is alone in its cell on a clean face, where a film that grows is crowded and rough. Energies are electronic, with no zero-point energy unless they say so. The slab is Rh80, with its lowest 48 atoms held, in a cell of 1.16 nm² by 25 Å, with a dipole correction. Its k-mesh is 2×2 shifted for structures and 3×3 for energies, which are extrapolated from a Gaussian smearing of 0.2 eV. Each energy had a search for lower electronic states. rev-vdW-DF2's also tested for a magnet, and the other methods have spin only where it found one. Wavenumbers are with the slab held still, so by the reduced mass the stretch of a bond to one of its atoms is too low, by up to about half where that atom is much the lighter. Reactants and products are each at their lowest found, and apart, from runs that aren't among those timed here. Atoms count as bonded within 1.22 times the sum of their covalent radii plus 0.1 Å, and hollows of different stacking aren't told apart.", "search": "The learned potential PET-MAD began 18 scans and 40 guesses with the bonds half made, and refined the lowest, which it also tried at 24 other places. Another learned potential climbed from 32 copies of the lowest tops. DFT tried 4 of the lowest paths, and a lower one may exist. Moves between sites and conformers are taken to be faster than the step. One calculator jumped between all these structures, which is the likely cause of any warning on its trajectory's energy.", "known_errors": ["Against 15 barriers of small molecules on Ru, Rh, Ir and NiAl, derived from measurements (three are those of functionals that match molecular beams, one of them RPBE), the mean absolute error was 0.41 eV (46% of the mean size) in rev-vdW-DF2, 0.50 (55%) in r²SCAN+rVV10, 0.35 (39%) in optB88-vdW and 0.16 (18%) in RPBE. On average rev-vdW-DF2 put the 7 from the gas 0.56 eV (77%) too low, the 5 splittings on the surface 0.29 eV (31%) too low and the 3 recombinations 0.28 eV (22%) too high. In rev-vdW-DF2, 29 differences between them of over 0.2 eV (0.87 on average) were 58% off, and 86% had the right sign. So rev-vdW-DF2 missed our pass mark (0.2 eV and 25%, with differences under 50% off and 85% right in sign). RPBE met it. Trends between faces are barely tested. No measured case had a halogen, a precursor or a large ligand, or was on Mo or a silicide.", "A random 162 steps were searched again on PET-MAD alone, about three times as hard and from another seed. In rev-vdW-DF2 its top was over 0.1 eV lower (about 14% of a typical barrier) in 24, and that much higher in 11. Only 10 of the lower ones were converged saddles that lead to the products, and those were at most 0.5 eV lower.", "As a test of the program alone, VASP made r²SCAN+rVV10 single points on the same structures for 1099 steps of smaller fragments without spin. Its barriers differed from our DFT code's by a mean 0.004 eV (0.6% of their mean size), and by at most 0.03."], "outcome": "The top is a saddle that was converged on DFT's forces, with a negative curvature along its mode. DFT relaxations from its two sides gave the structures before and after it. Those could stop at 0.05 eV/Å, so either may be a shelf and no true minimum.", "top_above_the_reactants_eV": {"rev-vdW-DF2": 0.68, "r²SCAN+rVV10": 0.77, "optB88-vdW": 0.69, "RPBE": 0.72, "range": "0.09 eV, 13% of their mean size (0.09 eV without RPBE)"}, "reaction_energy_eV": {"rev-vdW-DF2": -0.76, "r²SCAN+rVV10": -0.81, "optB88-vdW": -0.74, "RPBE": -0.84, "range": "0.10 eV, 13% of their mean size (0.07 eV without RPBE)", "signs": "agree"}, "rates": {"about": "By transition-state theory, at kT/h over the highest in free energy of the top and the two sides, with no tunnelling, diffusion or count of equivalent paths. Where two fragments meet, a constant is per site, and is to be multiplied by both coverages. The adsorbate's atoms vibrate harmonically on a rigid slab, with imaginary modes and those under 50 cm⁻¹ raised to that, which understates the entropy of what is loosely bound.", "°C": [200, 300, 400], "forward": {"rev-vdW-DF2_zero_point_change_to_the_top_eV": -0.09, "rev-vdW-DF2_prefactor_over_the_top_at_300_°C_per_s": "1.3e+13", "log10_rate_constant_per_s": {"rev-vdW-DF2": [6.8, 8.0, 8.8], "r²SCAN+rVV10": [5.9, 7.2, 8.1], "optB88-vdW": [6.6, 7.8, 8.7], "RPBE": [6.3, 7.6, 8.5], "range": [0.9, 0.8, 0.7], "range_without_RPBE": [0.9, 0.8, 0.7]}}, "backward": {"rev-vdW-DF2_zero_point_change_to_the_top_eV": -0.03, "rev-vdW-DF2_prefactor_over_the_top_at_300_°C_per_s": "5.9e+11", "log10_rate_constant_per_s": {"rev-vdW-DF2": [-3.3, -0.7, 1.2], "r²SCAN+rVV10": [-4.7, -1.9, 0.2], "optB88-vdW": [-3.2, -0.6, 1.3], "RPBE": [-4.6, -1.7, 0.3], "range": [1.5, 1.3, 1.1], "range_without_RPBE": [1.5, 1.3, 1.1]}}}, "in_rev-vdW-DF2": {"apart": {"cyclo[C(CH2CH3)CH(O)CHCHCH]*": "C to 1 Rh (×4); O to 2 Rh", "(EtCp)*": "C to 1 Rh (×5)", "O*": "O to 4 Rh"}, "along_the_path": {"before": {"eV_against_the_top_on_the_structures_mesh": -0.65, "parting_C15–O17_Å": 1.44, "bonded": "C to 1 Rh (×4); O to 2 Rh"}, "top": {"eV_against_the_top_on_the_structures_mesh": 0.0, "parting_C15–O17_Å": 2.02, "bonded": "C to 1 Rh (×2); C to 2 Rh (×2); O to 2 Rh"}, "after": {"eV_against_the_top_on_the_structures_mesh": -1.5, "parting_C15–O17_Å": 4.13, "bonded": "C to 1 Rh (×5); O to 4 Rh"}}, "at_the_top": {"bonds_to_the_slab_Å": {"C8–Rh(s)": [2.16], "C9–Rh(s)": [2.2, 2.43], "C11–Rh(s)": [2.22, 2.42], "C13–Rh(s)": [2.13], "O17–Rh(s)": [1.96, 1.96]}, "own_bonds_Å": {"C1–C5": 1.52, "C5–C8": 1.51, "C8–C9": 1.47, "C9–C11": 1.49, "C11–C13": 1.46, "C8–C15": 1.47, "C13–C15": 1.45}, "bader_charge_e": -0.77, "bader_charges_e": {"C1": 0.02, "C5": 0.06, "C8": -0.06, "C9": -0.15, "C11": -0.14, "C13": -0.08, "C15": 0.1, "O17": -0.74}, "work_function_eV": {"clean": 5.37, "with_it": 4.46}, "d_band_centre_of_the_bonded_atoms_when_clean_eV": -1.69, "largest_move_of_a_slab_atom_Å": 0.13, "wavenumbers_cm-1": "367i 76 100 116 134 166 227 257 288 308 372 387 398 422 511 562 630 713 738 765 777 831 858 922 942 953 972 1018 1036 1037 1106 1169 1208 1242 1249 1284 1319 1347 1350 1399 1414 1430 2810 2855 2867 2870 2899 2973 3014 3075 3088", "structure_Å": "C1 0.00 0.00 3.24; H2 -0.04 0.90 3.87; H3 -0.44 0.27 2.26; H4 -0.65 -0.77 3.68; C5 1.44 -0.49 3.07; H6 1.87 -0.67 4.08; H7 2.06 0.31 2.63; C8 1.62 -1.75 2.27; C9 2.95 -2.20 1.83; H10 3.84 -1.64 2.18; C11 2.96 -3.69 1.82; H12 3.85 -4.25 2.17; C13 1.62 -4.13 2.21; H14 1.43 -5.10 2.68; C15 0.84 -2.95 2.56; H16 0.14 -2.98 3.39; O17 -0.87 -2.96 1.48; Rh(s) 1.72 -1.55 0.12; Rh(s) 4.46 -1.57 0.03; Rh(s) 1.72 -4.36 0.10; Rh(s) 4.46 -4.33 0.03; Rh(s) -0.96 -1.57 0.09; Rh(s) -0.95 -4.35 0.10"}}, "run_times": ["a search for a fragment's poses with the learned potential PET-MAD (97 atoms): 724 s on 16 vCPUs (AMD EPYC).", "a search for a step's saddles with the learned potential PET-MAD (97 atoms): 1,804 s on 16 vCPUs (AMD EPYC).", "rev-vdW-DF2 search for a saddle and its ends in our DFT code, with the learned potential PET-MAD choosing the steps, 2 runs (97 atoms): 671 to 1,590 s each on 16 vCPUs (Intel Xeon).", "rev-vdW-DF2 relaxation of a slab in our DFT code (80 atoms): 67 s on 16 vCPUs (Intel Xeon).", "rev-vdW-DF2 single point on a slab in our DFT code, with a search for lower electronic states, 3 runs (80 to 97 atoms): 36 to 509 s each on 16 vCPUs (AMD EPYC).", "r²SCAN+rVV10 single point on a slab in our DFT code, with a search for lower electronic states, 2 runs (80 to 97 atoms): 157 to 193 s each on 16 vCPUs (AMD EPYC).", "optB88-vdW single point on a slab in our DFT code, with a search for lower electronic states, 2 runs (80 to 97 atoms): 73 to 129 s each on 16 vCPUs (AMD EPYC, Intel Xeon).", "RPBE single point on a slab in our DFT code, with a search for lower electronic states, 2 runs (80 to 97 atoms): 131 to 153 s each on 16 vCPUs (Intel Xeon).", "searches for saddles and their ends with a learned potential, and not DFT (97 atoms): 15 s on one shared H100.", "rev-vdW-DF2 force constants of an adsorbate by finite differences in our DFT code, 3 runs (97 atoms): 954 to 2,497 s each on 16 vCPUs (AMD EPYC, Intel Xeon)."]}